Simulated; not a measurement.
{"step": "CHCHCCHC* → CHCCHC* + CH*", "face": "Ir(100)", "about": "Part of a network of reactions for the thermal atomic layer deposition of Ir on itself. The slab was cut from the crystal at rev-vdW-DF2's lattice (a = 3.859 Å), and is 7.7 Å thick, with its lowest 60% of atoms held. In rev-vdW-DF2 its surface energy is 22% above that of the lowest face that was tried, (111). In rev-vdW-DF2's tests of this slab with Cl, CO and an adatom, a finer k-mesh than the energies' moved an energy of adsorption by up to 0.009 eV (0.5%), a wider cell (where the site was the same) by 0.02 eV (0.9%), and more held layers by 0.06 eV (3.3%), where the percentages are of those energies' mean size. This face is as it was cut. A real clean Ir(100) takes on a denser, nearly hexagonal top layer, which many adsorbates undo, and which wasn't calculated.", "method": "Plane-wave PAW DFT in our DFT code. rev-vdW-DF2 made the structures and vibrations, from starts that learned potentials proposed, and r²SCAN+rVV10, optB88-vdW and RPBE are single points on those structures. optB88-vdW is close kin to rev-vdW-DF2, so their agreement shows little, and RPBE has no dispersion, so it binds large fragments too weakly. A star marks what is adsorbed. Each fragment is alone in its cell on a clean face, where a film that grows is crowded and rough. Energies are electronic, with no zero-point energy unless they say so. The slab is Ir80, with its lowest 48 atoms held, in a cell of 1.19 nm² by 25 Å, with a dipole correction. Its k-mesh is 2×2 shifted for structures and 3×3 shifted for energies, which are extrapolated from a Gaussian smearing of 0.2 eV. Each energy had a search for lower electronic states. rev-vdW-DF2's also tested for a magnet, and the other methods have spin only where it found one. Wavenumbers are with the slab held still, so by the reduced mass the stretch of a bond to one of its atoms is too low, by up to about half where that atom is much the lighter. Reactants and products are each at their lowest found, and apart, from runs that aren't among those timed here. Atoms count as bonded within 1.22 times the sum of their covalent radii plus 0.1 Å, and hollows of different stacking aren't told apart.", "search": "The learned potential PET-MAD began 18 scans and 40 guesses with the bonds half made, and refined the lowest, which it also tried at 24 other places. Another learned potential climbed from 32 copies of the lowest tops. DFT tried 1 of the lowest paths, and a lower one may exist. Moves between sites and conformers are taken to be faster than the step. One calculator jumped between all these structures, which is the likely cause of any warning on its trajectory's energy.", "known_errors": ["Against 15 barriers of small molecules on Ru, Rh, Ir and NiAl, derived from measurements (three are those of functionals that match molecular beams, one of them RPBE), the mean absolute error was 0.41 eV (46% of the mean size) in rev-vdW-DF2, 0.50 (55%) in r²SCAN+rVV10, 0.35 (39%) in optB88-vdW and 0.16 (18%) in RPBE. On average rev-vdW-DF2 put the 7 from the gas 0.56 eV (77%) too low, the 5 splittings on the surface 0.29 eV (31%) too low and the 3 recombinations 0.28 eV (22%) too high. In rev-vdW-DF2, 29 differences between them of over 0.2 eV (0.87 on average) were 58% off, and 86% had the right sign. So rev-vdW-DF2 missed our pass mark (0.2 eV and 25%, with differences under 50% off and 85% right in sign). RPBE met it. Trends between faces are barely tested. No measured case had a halogen, a precursor or a large ligand, or was on Mo or a silicide.", "A random 162 steps were searched again on PET-MAD alone, about three times as hard and from another seed. In rev-vdW-DF2 its top was over 0.1 eV lower (about 14% of a typical barrier) in 24, and that much higher in 11. Only 10 of the lower ones were converged saddles that lead to the products, and those were at most 0.5 eV lower.", "As a test of the program alone, VASP made r²SCAN+rVV10 single points on the same structures for 1099 steps of smaller fragments without spin. Its barriers differed from our DFT code's by a mean 0.004 eV (0.6% of their mean size), and by at most 0.03."], "outcome": "The top is a saddle that was converged on DFT's forces, with a negative curvature along its mode. DFT relaxations from its two sides gave the structures before and after it. Those could stop at 0.05 eV/Å, so either may be a shelf and no true minimum.", "top_above_the_reactants_eV": {"rev-vdW-DF2": 1.25, "r²SCAN+rVV10": 1.28, "optB88-vdW": 1.3, "RPBE": 1.24, "range": "0.06 eV, 5% of their mean size (0.05 eV without RPBE)"}, "reaction_energy_eV": {"rev-vdW-DF2": -0.4, "r²SCAN+rVV10": -0.44, "optB88-vdW": -0.26, "RPBE": -0.42, "range": "0.18 eV, 47% of their mean size (0.18 eV without RPBE)", "signs": "agree"}, "rates": {"about": "By transition-state theory, at kT/h over the highest in free energy of the top and the two sides, with no tunnelling, diffusion or count of equivalent paths. Where two fragments meet, a constant is per site, and is to be multiplied by both coverages. The adsorbate's atoms vibrate harmonically on a rigid slab, with imaginary modes and those under 50 cm⁻¹ raised to that, which understates the entropy of what is loosely bound.", "°C": [200, 300, 400], "forward": {"rev-vdW-DF2_zero_point_change_to_the_top_eV": -0.09, "rev-vdW-DF2_prefactor_over_the_top_at_300_°C_per_s": "7.2e+12", "log10_rate_constant_per_s": {"rev-vdW-DF2": [0.4, 2.7, 4.2], "r²SCAN+rVV10": [0.2, 2.5, 4.1], "optB88-vdW": [-0.1, 2.2, 3.9], "RPBE": [0.6, 2.8, 4.4], "range": [0.7, 0.6, 0.5], "range_without_RPBE": [0.5, 0.5, 0.3]}}, "backward": {"rev-vdW-DF2_zero_point_change_to_the_top_eV": 0.01, "rev-vdW-DF2_prefactor_over_the_top_at_300_°C_per_s": "6.2e+12", "log10_rate_constant_per_s": {"rev-vdW-DF2": [-5.0, -1.8, 0.3], "r²SCAN+rVV10": [-5.6, -2.4, -0.1], "optB88-vdW": [-4.0, -1.0, 1.0], "RPBE": [-5.0, -1.9, 0.3], "range": [1.6, 1.4, 1.1], "range_without_RPBE": [1.6, 1.4, 1.1]}}}, "in_rev-vdW-DF2": {"apart": {"CHCHCCHC*": "C to 2 Ir (×3); C to 1 Ir", "CH*": "C to 4 Ir", "CHCCHC*": "C to 3 Ir; C to 1 Ir; C to 2 Ir (×2)"}, "along_the_path": {"before": {"eV_against_the_top_on_the_structures_mesh": -1.19, "parting_C5–C7_Å": 1.42, "bonded": "C to 2 Ir (×3); C to 1 Ir (×2)"}, "top": {"eV_against_the_top_on_the_structures_mesh": 0.0, "parting_C5–C7_Å": 2.03, "bonded": "C to 2 Ir (×4); C to 1 Ir"}, "after": {"eV_against_the_top_on_the_structures_mesh": -1.16, "parting_C5–C7_Å": 3.08, "bonded": "C to 2 Ir (×3); C to 1 Ir; C to 4 Ir"}}, "at_the_top": {"bonds_to_the_slab_Å": {"C1–Ir(s)": [1.94, 1.96], "C2–Ir(s)": [2.28], "C4–Ir(s)": [2.06, 2.07], "C5–Ir(s)": [2.15, 2.19], "C7–Ir(s)": [1.94, 1.98]}, "own_bonds_Å": {"C1–C2": 1.46, "C2–H3": 1.09, "C2–C4": 1.43, "C4–C5": 1.42, "C5–H6": 1.09, "C7–H8": 1.1}, "bader_charge_e": -0.76, "bader_charges_e": {"C1": -0.3, "C2": -0.03, "H3": 0.09, "C4": -0.24, "C5": -0.18, "H6": 0.09, "C7": -0.3, "H8": 0.1}, "work_function_eV": {"clean": 5.81, "with_it": 5.04}, "d_band_centre_of_the_bonded_atoms_when_clean_eV": -2.02, "largest_move_of_a_slab_atom_Å": 0.23, "wavenumbers_cm-1": "384i 221 268 308 395 421 463 496 520 589 635 644 702 773 833 892 935 1072 1095 1219 1430 3024 3048 3060", "structure_Å": "C1 0.00 0.00 1.32; C2 -0.40 1.21 2.03; H3 -1.04 1.16 2.92; C4 0.21 2.39 1.53; C5 1.15 3.43 1.72; H6 1.77 3.49 2.63; C7 0.03 5.11 1.46; H8 -0.01 5.45 2.50; Ir(s) 1.45 -0.60 0.14; Ir(s) -1.31 -0.70 0.09; Ir(s) -1.31 2.13 0.17; Ir(s) 1.64 2.10 0.06; Ir(s) 1.54 4.89 0.19; Ir(s) -1.31 4.85 0.09"}}, "run_times": ["a search for a fragment's poses with the learned potential PET-MAD (88 atoms): 810 s on 16 vCPUs (AMD EPYC).", "a search for a step's saddles with the learned potential PET-MAD (88 atoms): 1,207 s on 16 vCPUs (AMD EPYC).", "rev-vdW-DF2 search for a saddle and its ends in our DFT code, with the learned potential PET-MAD choosing the steps (88 atoms): 433 s on 16 vCPUs (AMD EPYC).", "rev-vdW-DF2 relaxation of a slab in our DFT code (80 atoms): 58 s on 16 vCPUs (Intel Xeon).", "rev-vdW-DF2 single point on a slab in our DFT code, with a search for lower electronic states, 3 runs (80 to 88 atoms): 29 to 779 s each on 16 vCPUs (AMD EPYC, Intel Xeon).", "r²SCAN+rVV10 single point on a slab in our DFT code, with a search for lower electronic states, 2 runs (80 to 88 atoms): 193 to 229 s each on 16 vCPUs (AMD EPYC).", "optB88-vdW single point on a slab in our DFT code, with a search for lower electronic states, 2 runs (80 to 88 atoms): 49 to 95 s each on 16 vCPUs (AMD EPYC, Intel Xeon).", "RPBE single point on a slab in our DFT code, with a search for lower electronic states, 2 runs (80 to 88 atoms): 56 to 94 s each on 16 vCPUs (AMD EPYC, Intel Xeon).", "searches for saddles and their ends with a learned potential, and not DFT (88 atoms): 21 s on one shared H100.", "rev-vdW-DF2 force constants of an adsorbate by finite differences in our DFT code, 2 runs (88 atoms): 502 to 911 s each on 16 vCPUs (AMD EPYC, Intel Xeon)."]}